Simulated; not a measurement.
{"series": "Ions by the loss of X from Se(tBu)X, in the gas", "what_changes": "the ligand X", "about": "These values are gathered from the members' own records, and the series may have further members that aren't given here. A pair of members is compared in the methods that have both. The methods disagree on it if two put it in opposite orders, each by more than any stated margin, and it's otherwise too close to tell if one is within that margin. Signs are counted likewise. A percentage is null where the mean size is within the margin. Agreement between methods doesn't show that they're right.", "quantities": [{"quantity": "the threshold at 0 K of dissociative attachment, with the electron on what is lost, in eV", "methods_and_checks": ["A threshold is the least energy that an electron has to bring for the parts at rest, with no barrier or resonance calculated, and a negative one means that the step gives out energy. Single points in PySCF, in a triple-zeta basis with diffuse functions (quadruple zeta for CCSD(T)), on ωB97X-D3(BJ) structures, with a shared spin–orbit shift and, unless the value is vertical, zero-point energy. A member may never have been made. Each ion has the lowest form that any start reached. Other isomers weren't searched for, and may lie lower. Thresholds of attachment aren't checked against measurements."], "members": [{"member": "e⁻ + SeH(tBu) → Se(tBu) + H⁻ (X = H)", "ωB97M-V": 2.43, "PBE0-D3(BJ)": 2.56, "r²SCAN-D4": 2.51, "B2GP-PLYP-D3(BJ)": 2.63, "CCSD(T)": 2.52}, {"member": "e⁻ + SeMe(tBu) → Se(tBu) + CH3⁻ (X = Me)", "ωB97M-V": 2.59, "PBE0-D3(BJ)": 2.71, "r²SCAN-D4": 2.6, "B2GP-PLYP-D3(BJ)": 2.63, "CCSD(T)": 2.6}, {"member": "e⁻ + Se(tBu)2 → Se(tBu) + tBu⁻ (X = tBu, tert-butyl)", "ωB97M-V": 2.47, "PBE0-D3(BJ)": 2.48, "r²SCAN-D4": 2.33, "B2GP-PLYP-D3(BJ)": 2.49, "CCSD(T)": 2.47}, {"member": "e⁻ + Se(tBu)Cl → Se(tBu) + Cl⁻ (X = Cl)", "ωB97M-V": -0.84, "PBE0-D3(BJ)": -0.73, "r²SCAN-D4": -0.8, "B2GP-PLYP-D3(BJ)": -0.83, "CCSD(T)": -0.81}], "agreement": {"margin": 0.05, "all methods": {"on_each_member's_sign": {"agree": 4, "disagree": 0}, "on_each_pair's_order": {"agree": 4, "disagree": 0, "too_close_to_tell": 2}}, "PBE0-D3(BJ) against ωB97M-V": {"on_each_member's_sign": {"agree": 4, "disagree": 0}, "on_each_pair's_order": {"agree": 5, "disagree": 0, "too_close_to_tell": 1}, "mean_difference": 0.0925, "mean_absolute_difference_as_percent_of_the_mean_size": 4.4, "mean_absolute_difference_in_changes_between_members_as_percent_of_their_mean_size": 3.6}, "r²SCAN-D4 against ωB97M-V": {"on_each_member's_sign": {"agree": 4, "disagree": 0}, "on_each_pair's_order": {"agree": 5, "disagree": 0, "too_close_to_tell": 1}, "mean_difference": -0.0025, "mean_absolute_difference_as_percent_of_the_mean_size": 3.2, "mean_absolute_difference_in_changes_between_members_as_percent_of_their_mean_size": 6.7}, "B2GP-PLYP-D3(BJ) against ωB97M-V": {"on_each_member's_sign": {"agree": 4, "disagree": 0}, "on_each_pair's_order": {"agree": 4, "disagree": 0, "too_close_to_tell": 2}, "mean_difference": 0.0675, "mean_absolute_difference_as_percent_of_the_mean_size": 3.2, "mean_absolute_difference_in_changes_between_members_as_percent_of_their_mean_size": 5.7}, "CCSD(T) against ωB97M-V": {"on_each_member's_sign": {"agree": 4, "disagree": 0}, "on_each_pair's_order": {"agree": 5, "disagree": 0, "too_close_to_tell": 1}, "mean_difference": 0.0325, "mean_absolute_difference_as_percent_of_the_mean_size": 1.6, "mean_absolute_difference_in_changes_between_members_as_percent_of_their_mean_size": 2.8}}}, {"quantity": "the threshold at 0 K of dissociative ionisation, in eV", "methods_and_checks": ["A threshold is the least energy that an electron has to bring for the parts at rest, with no barrier or resonance calculated, and a negative one means that the step gives out energy. Single points in PySCF, in a triple-zeta basis with diffuse functions (quadruple zeta for CCSD(T)), on ωB97X-D3(BJ) structures, with a shared spin–orbit shift and, unless the value is vertical, zero-point energy. A member may never have been made. Each ion has the lowest form that any start reached. Other isomers weren't searched for, and may lie lower. The check that follows covers only the members that are marked as within it. On 16 measured thresholds of dissociative ionisation (of halomethanes, three hydrides and three carbonyls), ωB97M-V is off by a mean of 0.25 eV (2.1%), which passes the limit of 3% that was set beforehand, as do its trends."], "members": [{"member": "e⁻ + SeH(tBu) → Se(tBu)⁺ + H + 2 e⁻ (X = H)", "ωB97M-V": 11.59, "PBE0-D3(BJ)": 11.46, "r²SCAN-D4": 11.5, "B2GP-PLYP-D3(BJ)": 11.49, "CCSD(T)": 11.66}, {"member": "e⁻ + SeMe(tBu) → Se(tBu)⁺ + CH3 + 2 e⁻ (X = Me)", "ωB97M-V": 11.04, "PBE0-D3(BJ)": 10.94, "r²SCAN-D4": 10.78, "B2GP-PLYP-D3(BJ)": 10.94, "CCSD(T)": 11.08}, {"member": "e⁻ + Se(tBu)2 → Se(tBu)⁺ + tBu + 2 e⁻ (X = tBu, tert-butyl)", "ωB97M-V": 10.74, "PBE0-D3(BJ)": 10.55, "r²SCAN-D4": 10.42, "B2GP-PLYP-D3(BJ)": 10.7, "CCSD(T)": 10.88}, {"member": "e⁻ + Se(tBu)Cl → Se(tBu)⁺ + Cl + 2 e⁻ (X = Cl)", "ωB97M-V": 11.14, "PBE0-D3(BJ)": 11.09, "r²SCAN-D4": 11.09, "B2GP-PLYP-D3(BJ)": 11.03, "CCSD(T)": 11.14}], "agreement": {"margin": 0.05, "all methods": {"on_each_member's_sign": {"agree": 4, "disagree": 0}, "on_each_pair's_order": {"agree": 6, "disagree": 0}}, "PBE0-D3(BJ) against ωB97M-V": {"on_each_member's_sign": {"agree": 4, "disagree": 0}, "on_each_pair's_order": {"agree": 6, "disagree": 0}, "mean_difference": -0.117, "mean_absolute_difference_as_percent_of_the_mean_size": 1.1, "mean_absolute_difference_in_changes_between_members_as_percent_of_their_mean_size": 17.0}, "r²SCAN-D4 against ωB97M-V": {"on_each_member's_sign": {"agree": 4, "disagree": 0}, "on_each_pair's_order": {"agree": 6, "disagree": 0}, "mean_difference": -0.18, "mean_absolute_difference_as_percent_of_the_mean_size": 1.6, "mean_absolute_difference_in_changes_between_members_as_percent_of_their_mean_size": 37.0}, "B2GP-PLYP-D3(BJ) against ωB97M-V": {"on_each_member's_sign": {"agree": 4, "disagree": 0}, "on_each_pair's_order": {"agree": 6, "disagree": 0}, "mean_difference": -0.0875, "mean_absolute_difference_as_percent_of_the_mean_size": 0.8, "mean_absolute_difference_in_changes_between_members_as_percent_of_their_mean_size": 7.9}, "CCSD(T) against ωB97M-V": {"on_each_member's_sign": {"agree": 4, "disagree": 0}, "on_each_pair's_order": {"agree": 6, "disagree": 0}, "mean_difference": 0.0625, "mean_absolute_difference_as_percent_of_the_mean_size": 0.6, "mean_absolute_difference_in_changes_between_members_as_percent_of_their_mean_size": 17.0}}}, {"quantity": "the threshold at 0 K of dissociative attachment, with the electron on what remains, in eV", "methods_and_checks": ["A threshold is the least energy that an electron has to bring for the parts at rest, with no barrier or resonance calculated, and a negative one means that the step gives out energy. Single points in PySCF, in a triple-zeta basis with diffuse functions (quadruple zeta for CCSD(T)), on ωB97X-D3(BJ) structures, with a shared spin–orbit shift and, unless the value is vertical, zero-point energy. A member may never have been made. Each ion has the lowest form that any start reached. Other isomers weren't searched for, and may lie lower. Thresholds of attachment aren't checked against measurements."], "members": [{"member": "e⁻ + SeH(tBu) → Se(tBu)⁻ + H (X = H)", "ωB97M-V": 1.34, "PBE0-D3(BJ)": 1.33, "r²SCAN-D4": 1.32, "B2GP-PLYP-D3(BJ)": 1.29, "CCSD(T)": 1.3}, {"member": "e⁻ + SeMe(tBu) → Se(tBu)⁻ + CH3 (X = Me)", "ωB97M-V": 0.79, "PBE0-D3(BJ)": 0.82, "r²SCAN-D4": 0.61, "B2GP-PLYP-D3(BJ)": 0.73, "CCSD(T)": 0.71}, {"member": "e⁻ + Se(tBu)2 → Se(tBu)⁻ + tBu (X = tBu, tert-butyl)", "ωB97M-V": 0.48, "PBE0-D3(BJ)": 0.42, "r²SCAN-D4": 0.24, "B2GP-PLYP-D3(BJ)": 0.5, "CCSD(T)": 0.51}, {"member": "e⁻ + Se(tBu)Cl → Se(tBu)⁻ + Cl (X = Cl)", "ωB97M-V": 0.89, "PBE0-D3(BJ)": 0.97, "r²SCAN-D4": 0.91, "B2GP-PLYP-D3(BJ)": 0.83, "CCSD(T)": 0.77}], "agreement": {"margin": 0.05, "all methods": {"on_each_member's_sign": {"agree": 4, "disagree": 0}, "on_each_pair's_order": {"agree": 6, "disagree": 0}}, "PBE0-D3(BJ) against ωB97M-V": {"on_each_member's_sign": {"agree": 4, "disagree": 0}, "on_each_pair's_order": {"agree": 6, "disagree": 0}, "mean_difference": 0.01, "mean_absolute_difference_as_percent_of_the_mean_size": 5.1, "mean_absolute_difference_in_changes_between_members_as_percent_of_their_mean_size": 17.2}, "r²SCAN-D4 against ωB97M-V": {"on_each_member's_sign": {"agree": 4, "disagree": 0}, "on_each_pair's_order": {"agree": 6, "disagree": 0}, "mean_difference": -0.105, "mean_absolute_difference_as_percent_of_the_mean_size": 13.1, "mean_absolute_difference_in_changes_between_members_as_percent_of_their_mean_size": 35.1}, "B2GP-PLYP-D3(BJ) against ωB97M-V": {"on_each_member's_sign": {"agree": 4, "disagree": 0}, "on_each_pair's_order": {"agree": 6, "disagree": 0}, "mean_difference": -0.0375, "mean_absolute_difference_as_percent_of_the_mean_size": 5.4, "mean_absolute_difference_in_changes_between_members_as_percent_of_their_mean_size": 9.3}, "CCSD(T) against ωB97M-V": {"on_each_member's_sign": {"agree": 4, "disagree": 0}, "on_each_pair's_order": {"agree": 6, "disagree": 0}, "mean_difference": -0.0525, "mean_absolute_difference_as_percent_of_the_mean_size": 7.7, "mean_absolute_difference_in_changes_between_members_as_percent_of_their_mean_size": 18.3}}}]}